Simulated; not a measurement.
{"formula": "Ga2Po5", "space_group": "I4/m", "property": "effective masses", "method": {"name": "r²SCAN+rVV10 without spin–orbit coupling or phonons, as the bare bands' conductivity masses, averaged over each edge's carriers at 300 K", "program": "The DFT code and BoltzTraP2 26.3.1"}, "notes": ["A carrier's mass is the harmonic mean over directions.", "The distance to the next band is the least at one k-point, among the states within 0.1 eV of the edge.", "Spin–orbit coupling on its heavy atoms can change the masses markedly.", "Coordinates of k are in the reciprocal axes of the conventional cell.", "The remaining notes are on the crystal's structure and ground state.", "Nearly all the compounds of Po from which the hull is built are copies of like elements' compounds, so a missing competing phase is likelier than usual.", "The ground state's two gaps alone don't show whether spin–orbit coupling has inverted the bands.", "Without spin–orbit coupling, the gap in r²SCAN+rVV10 of a compound of Pb, Bi or Po can be far wider than the real one, as it is in PbTe and Bi₂Te₃.", "With spin–orbit coupling a gap in r²SCAN+rVV10 is usually too narrow, unless the bands are inverted, so it needn't be nearer the real one than the gap without."], "caution": "Some of these results are doubtful; see the notes after them.", "values": {"electron_mass_mₑ": 0.15, "electron_masses_by_direction_mₑ": {"in the ab plane": 0.16, "along c": 0.14}, "electron_density_of_states_mass_mₑ": 0.38, "effective_density_of_conduction_states_at_300_K_per_cm3": 6e+18, "conduction_bottom_at": "near k = (0.5, 0.5, 0.26)", "distance_to_the_next_conduction_band_eV": 0.84, "hole_mass_mₑ": 0.34, "hole_masses_by_direction_mₑ": {"in the ab plane": 0.25, "along c": 1.6}, "hole_density_of_states_mass_mₑ": 3.5, "effective_density_of_valence_states_at_300_K_per_cm3": 1.6e+20, "valence_top_at": "near k = (0.37, 0.27, 0.16)", "distance_to_the_next_valence_band_eV": 0.14}, "structure": {"cell": {"a": 8.229, "c": 7.032}, "sites": [["Ga", "4d", 0, 0.5, 0.25], ["Po", "2a", 0, 0, 0], ["Po", "8h", 0.1958, 0.3343, 0]], "relaxed_in": "r²SCAN+rVV10", "starting_structure": "a guess, made by putting other elements into another crystal's structure, with its cell estimated from like compounds, by learned potentials and a fit to DFT's volumes"}, "ground_state": {"method": "r²SCAN+rVV10", "program": "dft", "energy_above_hull_meV_per_atom": 0, "magnetic_order": "none"}, "notes_on_the_results": {"notes": ["The valence band comes within 0.02 eV of its top at a point near k = (0.5, 0.5, 0.26) too.", "Spin–orbit coupling may invert these bands, which would make these masses false."], "on_the_method": {"known_error": "Spin–orbit coupling takes much of this crystal's gap, so these masses can be far off, which our tests don't cover."}}, "run_times": {"this_property": ["r²SCAN+rVV10 single point with band energies, 2 runs (7 atoms, 96 k-points): 21 s (bands at 2 k-points) and 43 s (bands at 36 k-points) on 4 vCPUs (Intel Xeon).", "r²SCAN+rVV10 single point with band energies, 5 runs (7 atoms, 96 k-points): from 12 s (bands at 238 k-points) to 52 s (bands at 320 k-points) on 16 vCPUs, summing to 2.8 min.", "BoltzTraP2, band interpolation and Boltzmann transport (7 atoms, 5 bands, 762 irreducible k-points): 26 s on 4 vCPUs (AMD EPYC).", "Together these used 51 vCPU-minutes."]}}